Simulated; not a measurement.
{"material": "amorphous SiO₂/largely crystalline HfO₂ with an oxide layer of 50% Dy and 50% Gd", "family": "dipole layers between amorphous silica and largely crystalline hafnia", "design": {"dopant": "Dy", "codopant": "Gd", "share": 50}, "added_cations_1e14_per_cm2": {"Dy": 3.63, "Gd": 3.63}, "method": "Learned potentials made this structure. NEP89 quenched the two films, and PET-MAD relaxed them, and then, with every mass set to 25 u, melted the middle of the stack at 5000 K, held it at 3200 K for 4.5 ps, cooled it to 1400 K in 9 ps and then to 100 K, and relaxed it. r²SCAN in VASP at 420 eV (PAW, Γ point, dipole correction) then relaxed it for up to 12 steps, towards 0.12 eV/Å. Atoms tagged 0 stayed where the potentials put them, and those tagged 2 moved as one body. A threshold shift is the vacuum step of a blank, which is the same stack with a layer of HfO₂, less this stack's. The learned potential is poor for open 4f shells, so it melted Y in place of Dy, and only the DFT relaxation tells the two apart. There Dy is trivalent, with its 4f electrons held in the core, so their levels are left out of the gap. The learned potential is poor for open 4f shells, so it melted Y in place of Gd, and only the DFT relaxation tells the two apart. There Gd is trivalent, with its 4f electrons held in the core, so their levels are left out of the gap. Our DFT code has no PAW file of Eu, Gd or Yb with 4f in the core, so VASP calculated these cells. The undoped ones are our DFT code's.", "check_against_measurements": "This method missed its check: for six elements, differences between mean shifts were 0.32 V off, where 0.25 was allowed and predicting no change gives 0.44. That supports a large change's direction, and not its size. The other quantities are unchecked. Measured with Dy alone, in other stacks: about −0.25 V from a 1 nm cap, of which an unknown share reached the interface (Van Elshocht et al., Journal of Vacuum Science and Technology B 27, 209, 2009). Measured with Gd alone, in other stacks: about −0.35 V from a cap of unknown dose, though +0.11 V without the gate's silicon overlayer (Caraveo-Frescas et al., Applied Physics Letters, 2012).", "limits": "There is no silicon channel, gate metal or fixed charge, and the layer was put at the interface by hand. The potentials have no explicit long-range electrostatics. PET-MAD's energies favour large dipoles more than r²SCAN's do, so it probably exaggerates differences between layers. The slab's free faces can set its gap. The melt's height is fixed by an assumed volume for each oxide, which the added thickness mostly repeats.", "note": "This is one small glass. Its step scatters from glass to glass by 0.6 to 1.2 V, depending on the layer, so only the mean of many is a prediction. A state's shares are of its weight inside VASP's PAW spheres, and another division would give other shares.", "caution": "Some of these results are doubtful; see the notes after them.", "zero_of_the_shifts": "The blank only adds HfO₂ to HfO₂, which should shift nothing, yet its vacuum step lies 0.26 ± 0.05 V from that of the stack with no layer, for an unknown cause. So the zero of these shifts is unsure by about that much, and those from the blank were mostly more negative than the measured ones.", "threshold_shift_of_all_cells_V": {"mean": -0.397, "standard_error": 0.07, "cells": 128, "mean_from_the_stack_with_no_layer": -0.133}, "r2SCAN": {"vacuum_step_hafnia_less_silica_eV": -2.207, "slab_gap_eV": 3.263, "highest_filled_state_shares": {"O": 0.91, "Si": 0.0, "Hf": 0.0, "Gd": 0.01, "Dy": 0.08}, "lowest_empty_state_shares": {"O": 0.17, "Si": 0.0, "Hf": 0.83, "Gd": 0.0, "Dy": 0.0}, "threshold_shift_V": 1.062, "largest_force_left_eV_per_angstrom": 0.164, "dopants": {"Dy": {"effective_coordination_number": 5.34, "oxygen_bond_angstrom": 2.27, "share_of_its_oxygens_on_Si": 0.5, "share_of_its_oxygens_on_Hf": 0.55}, "Gd": {"effective_coordination_number": 4.55, "oxygen_bond_angstrom": 2.291, "share_of_its_oxygens_on_Si": 0.61, "share_of_its_oxygens_on_Hf": 0.33}}, "Si_O_Si_bridges": 39, "oxygens_on_one_Si": 18, "O_O_bonds": 0}, "structure_from_the_learned_potentials": {"cell_angstrom": [10.5, 10.5, 29.0], "elements": "O O O O O O O O O Si O O Si Si O Si Si Si O O O O O O O Si O O O O O Si O O O O O O O O O O Si Si Si O Si O O O Si O O O Si Si O O Si Si Si O Si O Si Si O O Si O Si Si O Hf O O Hf Hf Hf O O Hf Hf O O O O Hf O O O O Hf Hf Hf Hf Hf O O O O Hf Hf O O O Hf O Hf O O O Hf Hf O O Hf O O Hf O Hf O O O Hf Hf O O O O O O Hf O O O O O O O O O O Gd O O O Dy O Gd Dy O O O O Gd Dy Dy O Gd O O O", "tags": "01101110110101000101001000100111001000011100110111111101000100000100111121112212122111121122111111222112222212221121222222121221111122122212111111111111111111111111", "positions_angstrom": [[2.528, 2.356, 7.747], [2.033, 1.252, 14.547], [9.352, 10.326, 10.969], [9.384, 2.866, 5.474], [8.648, 10.257, 13.81], [10.362, 1.522, 12.814], [7.011, 7.91, 13.072], [5.701, 1.542, 8.132], [3.907, 2.013, 9.976], [2.342, 8.914, 9.192], [9.777, 0.232, 5.744], [0.934, 8.943, 10.03], [1.121, 2.605, 8.521], [9.767, 10.43, 12.588], [4.651, 5.591, 5.204], [5.046, 5.304, 8.359], [5.757, 1.38, 6.52], [9.851, 9.274, 9.798], [10.267, 6.33, 7.56], [6.011, 0.545, 12.828], [6.161, 8.542, 7.862], [0.676, 4.146, 8.364], [5.35, 5.953, 12.459], [8.3, 8.687, 6.192], [2.06, 7.514, 8.345], [2.782, 2.344, 6.128], [2.704, 0.347, 11.518], [6.246, 7.569, 5.419], [6.214, 5.723, 7.327], [7.68, 5.984, 11.446], [2.399, 0.013, 8.825], [9.16, 6.441, 10.952], [2.756, 3.814, 5.44], [6.211, 10.37, 6.045], [7.493, 2.974, 12.764], [10.495, 1.789, 7.68], [9.468, 9.701, 8.198], [2.093, 6.323, 6.035], [4.251, 1.66, 5.906], [3.932, 8.828, 9.59], [1.317, 2.077, 10.021], [6.209, 8.05, 10.628], [6.706, 8.83, 6.365], [8.045, 3.649, 6.061], [2.616, 1.051, 10.101], [6.383, 2.009, 10.64], [3.29, 5.213, 6.023], [9.146, 7.843, 10.17], [0.4, 9.35, 12.86], [4.782, 6.555, 9.261], [5.628, 1.636, 16.734], [5.502, 3.996, 9.189], [4.334, 1.15, 15.966], [10.069, 6.179, 12.29], [1.117, 7.121, 7.074], [6.265, 2.062, 12.261], [1.428, 1.684, 5.48], [7.371, 4.934, 5.232], [9.78, 4.975, 8.326], [0.625, 1.952, 14.214], [6.162, 5.963, 5.722], [6.855, 2.518, 6.084], [9.676, 9.382, 6.628], [8.59, 4.231, 7.501], [10.389, 1.69, 6.048], [5.337, 8.07, 9.265], [3.717, 4.89, 7.553], [0.492, 8.458, 6.382], [6.439, 6.992, 11.897], [9.451, 5.238, 9.88], [5.366, 2.405, 9.455], [6.974, 9.522, 18.057], [3.577, 9.204, 23.796], [8.666, 2.989, 16.294], [7.315, 2.777, 19.775], [5.273, 2.768, 17.872], [1.828, 2.804, 23.365], [1.829, 8.053, 23.363], [1.858, 6.391, 19.612], [7.08, 6.764, 23.732], [1.94, 0.589, 17.981], [3.578, 5.389, 22.265], [5.329, 8.052, 23.364], [3.561, 5.304, 20.101], [10.059, 2.94, 19.494], [0.975, 9.376, 15.669], [6.986, 5.589, 20.183], [0.082, 0.139, 22.264], [8.708, 6.551, 18.415], [5.883, 6.324, 15.412], [0.076, 3.954, 23.789], [5.327, 9.519, 21.976], [3.74, 4.144, 18.156], [1.563, 2.045, 19.375], [5.268, 6.801, 19.651], [2.725, 10.247, 16.006], [8.524, 4.455, 19.35], [6.17, 8.361, 18.829], [0.079, 6.765, 23.732], [3.58, 1.514, 23.738], [1.829, 4.268, 21.974], [5.47, 1.669, 19.709], [1.507, 4.597, 16.02], [8.831, 9.523, 21.972], [1.831, 1.542, 21.784], [8.832, 6.794, 21.778], [8.828, 2.802, 23.358], [0.079, 9.206, 23.789], [8.826, 1.214, 19.567], [7.076, 3.953, 23.785], [5.325, 1.54, 21.778], [7.08, 1.513, 23.729], [9.334, 7.714, 19.75], [2.48, 9.455, 19.115], [5.328, 6.791, 21.78], [8.546, 9.421, 18.705], [5.327, 2.803, 23.359], [8.828, 4.271, 21.97], [8.834, 1.543, 21.776], [0.078, 5.388, 22.263], [1.831, 6.79, 21.78], [7.079, 0.136, 22.263], [0.195, 0.425, 20.097], [3.579, 3.956, 23.791], [10.105, 4.448, 16.51], [7.078, 5.388, 22.263], [3.579, 0.138, 22.269], [0.757, 8.176, 19.36], [3.539, 2.664, 19.68], [3.628, 4.409, 16.076], [8.11, 4.519, 14.746], [10.446, 5.704, 20.128], [1.831, 9.517, 21.972], [8.83, 8.055, 23.36], [7.008, 0.3, 20.208], [3.578, 6.763, 23.735], [0.079, 1.514, 23.735], [5.326, 4.269, 21.969], [1.863, 3.328, 17.827], [7.079, 9.204, 23.789], [8.8, 1.34, 17.572], [10.037, 1.664, 15.386], [3.277, 8.84, 17.365], [4.947, 5.846, 17.98], [5.84, 4.567, 14.006], [1.906, 6.308, 15.086], [2.201, 5.859, 17.75], [4.916, 2.787, 12.896], [9.438, 9.985, 16.035], [6.818, 2.102, 15.77], [9.292, 4.11, 12.948], [0.426, 7.653, 14.108], [0.771, 3.588, 14.155], [3.423, 7.784, 19.776], [7.209, 9.267, 16.462], [3.732, 0.137, 20.115], [6.533, 9.481, 14.243], [3.903, 6.789, 16.182], [3.787, 0.826, 13.225], [7.764, 4.245, 17.575], [7.954, 6.254, 16.254], [6.037, 0.459, 17.942], [3.964, 9.456, 14.594], [9.272, 7.733, 15.423]]}, "structure_after_r2SCAN": {"cell_angstrom": [10.5, 10.5, 29.0], "elements": "O O O O O O O O O Si O O Si Si O Si Si Si O O O O O O O Si O O O O O Si O O O O O O O O O O Si Si Si O Si O O O Si O O O Si Si O O Si Si Si O Si O Si Si O O Si O Si Si O Hf O O Hf Hf Hf O O Hf Hf O O O O Hf O O O O Hf Hf Hf Hf Hf O O O O Hf Hf O O O Hf O Hf O O O Hf Hf O O Hf O O Hf O Hf O O O Hf Hf O O O O O O Hf O O O O O O O O O O Gd O O O Dy O Gd Dy O O O O Gd Dy Dy O Gd O O O", "tags": "01101110110101000101001000100111001000011100110111111101000100000100111121112212122111121122111111222112222212221121222222121221111122122212111111111111111111111111", "positions_angstrom": [[2.528, 2.356, 7.747], [2.019, 1.514, 14.314], [9.342, 10.487, 10.846], [9.384, 2.866, 5.474], [8.603, 10.571, 13.626], [10.349, 1.823, 12.581], [7.307, 7.988, 12.864], [5.701, 1.542, 8.132], [3.921, 1.984, 9.981], [2.326, 8.91, 9.19], [9.777, 0.232, 5.744], [0.908, 8.95, 10.024], [1.121, 2.605, 8.521], [9.738, 10.729, 12.44], [4.651, 5.591, 5.204], [5.046, 5.304, 8.359], [5.757, 1.38, 6.52], [9.841, 9.354, 9.769], [10.267, 6.33, 7.56], [5.99, 0.608, 12.813], [6.161, 8.542, 7.862], [0.676, 4.146, 8.364], [5.356, 6.149, 12.438], [8.3, 8.687, 6.192], [2.06, 7.514, 8.345], [2.782, 2.344, 6.128], [2.727, 0.262, 11.436], [6.246, 7.569, 5.419], [6.214, 5.723, 7.327], [7.677, 5.983, 11.322], [2.381, -0.006, 8.759], [9.138, 6.571, 10.857], [2.756, 3.814, 5.44], [6.211, 10.37, 6.045], [7.58, 2.972, 12.7], [10.495, 1.789, 7.68], [9.468, 9.701, 8.198], [2.093, 6.323, 6.035], [4.251, 1.66, 5.906], [3.913, 8.821, 9.579], [1.337, 2.054, 10.007], [6.222, 8.124, 10.578], [6.706, 8.83, 6.365], [8.045, 3.649, 6.061], [2.627, 1.017, 10.048], [6.413, 2.018, 10.617], [3.29, 5.213, 6.023], [9.059, 7.956, 10.089], [0.406, 9.708, 12.788], [4.806, 6.557, 9.269], [5.609, 1.982, 16.384], [5.487, 3.996, 9.192], [4.352, 1.417, 15.601], [10.05, 6.442, 12.193], [1.117, 7.121, 7.074], [6.31, 2.119, 12.24], [1.428, 1.684, 5.48], [7.371, 4.934, 5.232], [9.78, 4.975, 8.326], [0.647, 2.269, 13.954], [6.162, 5.963, 5.722], [6.855, 2.518, 6.084], [9.676, 9.382, 6.628], [8.59, 4.231, 7.501], [10.389, 1.69, 6.048], [5.324, 8.088, 9.242], [3.717, 4.89, 7.553], [0.492, 8.458, 6.382], [6.513, 7.073, 11.82], [9.497, 5.296, 9.882], [5.375, 2.404, 9.452], [7.04, 10.04, 17.967], [3.653, 9.611, 23.402], [8.653, 3.386, 15.972], [7.386, 3.182, 19.451], [5.27, 3.181, 17.468], [1.904, 3.211, 22.972], [1.904, 8.46, 22.97], [1.934, 6.815, 19.232], [7.156, 7.17, 23.339], [2.026, 1.009, 17.684], [3.653, 5.796, 21.872], [5.404, 8.459, 22.971], [3.63, 5.738, 19.728], [10.154, 3.335, 19.117], [0.933, 9.689, 15.573], [7.048, 5.981, 19.818], [0.157, 0.546, 21.871], [8.778, 6.933, 18.116], [5.854, 7.086, 15.113], [0.152, 4.361, 23.396], [5.403, 9.926, 21.583], [3.824, 4.618, 17.759], [1.703, 2.48, 19.024], [5.31, 7.219, 19.287], [2.643, 10.586, 15.83], [8.63, 4.887, 19.021], [6.279, 8.8, 18.68], [0.155, 7.172, 23.338], [3.655, 1.921, 23.345], [1.904, 4.675, 21.58], [5.566, 2.177, 19.329], [1.56, 4.939, 15.66], [8.906, 9.93, 21.579], [1.906, 1.948, 21.39], [8.907, 7.201, 21.384], [8.904, 3.209, 22.965], [0.155, 9.613, 23.396], [8.951, 1.637, 19.211], [7.151, 4.36, 23.392], [5.401, 1.947, 21.384], [7.155, 1.92, 23.336], [9.39, 8.134, 19.409], [2.466, 9.876, 18.9], [5.404, 7.198, 21.387], [8.686, 9.838, 18.47], [5.402, 3.21, 22.966], [8.903, 4.678, 21.577], [8.91, 1.95, 21.383], [0.153, 5.795, 21.87], [1.906, 7.197, 21.387], [7.154, 0.543, 21.87], [0.315, 0.822, 19.734], [3.654, 4.362, 23.398], [10.17, 4.791, 16.152], [7.153, 5.795, 21.87], [3.654, 0.544, 21.876], [0.801, 8.558, 19.035], [3.643, 3.147, 19.325], [3.766, 4.816, 15.642], [8.004, 4.856, 14.518], [10.552, 6.075, 19.768], [1.907, 9.924, 21.578], [8.905, 8.462, 22.967], [7.074, 0.666, 19.746], [3.654, 7.17, 23.342], [0.154, 1.92, 23.342], [5.402, 4.676, 21.576], [1.981, 3.733, 17.452], [7.154, 9.611, 23.396], [8.729, 1.733, 17.265], [10.031, 2.057, 15.12], [3.244, 9.222, 17.18], [5.02, 6.306, 17.596], [5.616, 4.746, 14.035], [1.882, 6.674, 14.786], [2.293, 6.231, 17.392], [4.96, 2.903, 12.803], [9.397, 10.37, 15.765], [6.786, 2.547, 15.463], [9.209, 4.3, 12.697], [0.327, 7.937, 13.871], [0.871, 3.889, 13.874], [3.47, 8.216, 19.483], [7.244, 9.708, 16.362], [3.736, 0.603, 19.79], [6.546, 9.414, 14.162], [3.816, 7.422, 15.792], [3.812, 0.934, 13.087], [7.828, 4.632, 17.29], [7.868, 6.667, 15.983], [5.987, 0.896, 17.656], [3.865, 9.527, 14.535], [9.16, 8.162, 15.161]]}, "notes_on_the_results": {"known_limit": "Where our DFT code holds a lanthanide's 4f shell in the core, it uses pslibrary's PAW files with an added f projector. That projector was set by agreement with VASP, so a repeat in VASP isn't wholly independent. "}, "run_times": ["melt and quench of 2 cells with the learned potential PET-MAD, 64 runs (164 atoms): 2,118 to 5,476 s each on 4 vCPUs (AMD EPYC, Intel Xeon).", "r²SCAN relaxation in VASP, 128 runs (164 atoms): 1,031 to 5,583 s each on 16 vCPUs (AMD EPYC, Intel Xeon).", "HSE06 single point in VASP, 4 runs (164 atoms): 1,487 to 2,239 s each on 16 vCPUs (AMD EPYC)."]}